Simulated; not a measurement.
{"fragment": "SiHI3", "formula": "SiHI3", "face": "Mo(321)", "about": "Part of a network of reactions for the thermal atomic layer deposition of Mo on itself. The slab was cut from the crystal at rev-vdW-DF2's lattice (a = 3.149 Å), and is 8.2 Å thick, with its lowest 45% of atoms held. It has narrow (110) terraces, between close-packed steps. In rev-vdW-DF2's tests of this slab with Cl, CO and an adatom, a finer k-mesh than the energies' moved an energy of adsorption by up to 0.02 eV (0.9%), a wider cell (where the site was the same) by 0.010 eV (0.5%), and more held layers by 0.007 eV (0.4%), where the percentages are of those energies' mean size.", "method": "Plane-wave PAW DFT. rev-vdW-DF2 made the structures and vibrations, from starts that learned potentials proposed, and r²SCAN+rVV10, optB88-vdW and RPBE are single points on those structures. optB88-vdW is close kin to rev-vdW-DF2, so their agreement shows little, and RPBE has no dispersion, so it binds large fragments too weakly. A star marks what is adsorbed. Each fragment is alone in its cell on a clean face, where a film that grows is crowded and rough. Energies are electronic, with no zero-point energy unless they say so. The slab is Mo66, with its lowest 30 atoms held, in a cell of 1.11 nm² by 27.5 Å, with a dipole correction. Its k-mesh is 2×2 shifted for structures and 3×3 for energies, which are extrapolated from a Gaussian smearing of 0.2 eV. Each energy had a search for lower electronic states. rev-vdW-DF2's also tested for a magnet, and the other methods have spin only where it found one. Free molecules and solids were relaxed in rev-vdW-DF2 too, in cells and meshes of their own, and each method has one cutoff for them and the slab. Atoms count as bonded within 1.22 times the sum of their covalent radii plus 0.1 Å, and hollows of different stacking aren't told apart. Wavenumbers are with the slab held still, so by the reduced mass the stretch of a bond to one of its atoms is too low, by up to about half where that atom is much the lighter.", "search": "The learned potential PET-MAD relaxed 112 starts, which were made by bringing the free molecule down onto the face, so a form that lies behind a barrier isn't among them. It then tried 64 changes to the lowest. Another learned potential relaxed 144 more starts. DFT relaxed 5 of the proposed structures.", "known_errors": ["Against 9 binding energies of H, O and small molecules on Ru, Rh and Ir, derived from measurements, the mean absolute error was 0.33 eV (29% of the mean size) in rev-vdW-DF2, 0.49 (43%) in r²SCAN+rVV10, 0.33 (29%) in optB88-vdW and 0.29 (25%) in RPBE. In rev-vdW-DF2, all of them were too strong. RPBE's error is mostly that of NH₃ and two alkanes, which it binds too weakly or not at all. In rev-vdW-DF2, 7 differences between them of over 0.2 eV (0.61 on average) were 25% off, and 100% had the right sign. So rev-vdW-DF2 missed our pass mark (0.2 eV and 25%, with differences under 50% off and 85% right in sign). Trends between faces are barely tested. No measured case had a halogen, a precursor or a large ligand, or was on Mo or a compound.", "A random 75 early fragments were searched again, about three times as hard and from another seed. In rev-vdW-DF2 that found a state over 0.1 eV lower (3% of a mean formation energy) in 6 of them, by at most 0.8 eV. The larger ones among them had had about 50 to 65 starts on PET-MAD, where later ones have 112."], "first_starts_that_became_something_else_on_PET-MAD": {"SiH* + 3 I*": 38, "H* + 3 I* + Si*": 33, "SiI* + H* + 2 I*": 16, "SiHI2* + I*": 4, "others": 3}, "outcome": "No minimum was found in which it stays whole. In rev-vdW-DF2 the lowest of its starts relaxed to SiH* + 3 I*.", "run_times": ["a search for a fragment's poses with the learned potential PET-MAD (71 atoms): 551 s on 16 vCPUs (Intel Xeon).", "relaxations with a learned potential, and not DFT (71 atoms): 23 s on one shared H100.", "rev-vdW-DF2 relaxation of a slab, 6 runs (66 to 71 atoms): 29 to 1,841 s each on 16 vCPUs (AMD EPYC, Intel Xeon).", "rev-vdW-DF2 single point on a slab, with a search for lower electronic states, 2 runs (66 atoms): 27 to 326 s each on 16 vCPUs (AMD EPYC).", "r²SCAN+rVV10 single point on a slab, with a search for lower electronic states (66 atoms): 185 s on 16 vCPUs (AMD EPYC).", "optB88-vdW single point on a slab, with a search for lower electronic states (66 atoms): 40 s on 16 vCPUs (AMD EPYC).", "RPBE single point on a slab, with a search for lower electronic states (66 atoms): 35 s on 16 vCPUs (AMD EPYC)."]}